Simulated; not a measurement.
{"material": "Y₅Si₃ on InAs(110)", "family": "metallic compounds on III–V and II–VI semiconductors", "design": {"semiconductor": "InAs", "face": "(110)", "contact": "Y5Si3"}, "name": "Y₅Si₃ on InAs(110)", "semiconductor": "InAs", "semiconductor_face": "(110)", "contact": "Y5Si3", "contact_structure": "Mn₅Si₃ type", "contact_space_group": "P6_3/mcm", "spin": "none, so any magnetic order is left out", "terminating_element": null, "segregated_element": null, "method": "Periodic cells of alternating semiconductor and contact, each with two interfaces and its own orientation of the contact, which takes the strain. The learned potential PET-MAD chose each cell's endings and arrangement. Our DFT code then relaxed all but the semiconductor's middle in r²SCAN (PAW, 480 eV). A barrier joins r²SCAN's Fermi level to the bulk's HSE06 band edges through the electrostatic potential in that middle, with spin–orbit coupling in the valence edge. It and the interface energy are means of the cell's two interfaces. The interface energy is against the bulk semiconductor and the strained contact, whose strain energy is the learned potential's, at the chemical potentials given, which are in the middle of any range that is left free, and against the pure element for any added atoms. That with no reservoir has each cell at the potentials that favour it least, of those that the two crystals allow. A relaxation has settled once its forces are under 0.12 eV/Å and the next step promises under 0.03 eV, or once they are under 0.35 eV/Å and two steps have gained under 0.03 eV.", "check_against_measurements": {"summary": "This method failed its comparison with measurements on such contacts. Against 47 published barriers of cleanly laid contacts on III–V crystals, nearly all pure metals and two on an antimony-covered face, it was 0.30 eV off (root mean square), and 0.19 eV too low on average. The difference between two contacts on one crystal was 0.22 eV off, which is worse than the 0.17 eV of predicting none, though the difference between two semiconductors under one metal did beat that. These compounds, the ordered alloys and interface energies are unchecked. So these values are this method's, and aren't known to be a real contact's.", "properties": {}}, "notes": ["arsenic's chemical potential is against its layers as r²SCAN relaxed them, which lie much further apart than in grey arsenic", "every interface is clean and at 0 K; the search lets the outer 3 to 4 Å of each crystal mix, which for a reactive metal can take up most or all of the contact, as that may be only 11 Å thick", "the search is short and can miss the lowest arrangement, and the barriers have no image lowering or band bending", "the k-mesh is shifted to leave out the zone's centre, so states at a band's very edge aren't sampled; a negative barrier means that the Fermi level lies in the band, and its size is rough", "VASP supplied the band edges' small steps from the k-mesh to the true extrema, and the spin–orbit shift"], "caution": "Some of these results are doubtful; see the notes after them.", "electron_barrier_eV": -0.48, "hole_barrier_eV": 0.73, "hse06_band_gap_eV": 0.25, "interface_energy_J_per_m2": -1.12, "interface_energy_with_no_reservoir_J_per_m2": -0.39, "values_are": "means over the cells", "cells_without_a_result": 0, "barrier_standard_error_eV": 0.14, "barrier_standard_error_is": "from the 0.14 eV by which such a contact's cells usually scatter", "chemical_potentials_against_the_elements_eV": {"In": -0.39, "As": -0.39, "Y": -0.65, "Si": -1.08}, "cells": [{"contact_face": "(10-10)", "contact_strains_percent": [2.1, -4.5], "area_angstrom2": 52.8, "formula": "As28In25Si8Y19", "electron_barrier_eV": -0.48, "hole_barrier_eV": 0.73, "interface_energy_J_per_m2": -1.12, "rough_electron_barriers_at_the_semiconductors_upper_and_lower_faces_from_the_field_in_its_middle_eV": [-0.39, -0.57], "k_mesh": [4, 4, 1], "largest_force_eV_per_angstrom": 0.038, "relaxation_settled": true, "thickest_mixed_layer_angstrom": 5.5, "contact_atoms": 27, "contact_atoms_over_3.6_angstrom_from_the_semiconductors": 9, "structure_from_the_learned_potential": {"lattice_angstrom": [[0.0, 6.108, 0.0], [-8.638, 0.0, 0.0], [0.367, 2.942, 40.302]], "species": ["Si", "Si", "Y", "Y", "As", "As", "Y", "Y", "In", "As", "In", "As", "As", "In", "As", "As", "In", "In", "In", "As", "In", "As", "In", "As", "In", "As", "In", "As", "In", "As", "In", "As", "In", "As", "In", "As", "In", "As", "In", "As", "In", "As", "In", "As", "In", "As", "In", "As", "In", "As", "In", "In", "In", "Y", "Y", "As", "As", "In", "As", "Y", "As", "Y", "Y", "Y", "As", "Si", "Y", "Si", "Y", "Y", "Y", "Y", "Si", "Si", "Si", "Si", "Y", "Y", "Y", "Y"], "cartesian_positions_angstrom": [[-6.366, 2.232, -14.51], [-8.296, 5.603, -14.41], [-5.263, 5.55, -14.193], [-0.743, 2.237, -14.121], [-2.976, 3.872, -13.923], [-7.342, 3.842, -13.0], [-4.675, 2.711, -12.065], [-1.736, 5.47, -11.994], [-7.488, 0.841, -11.519], [-4.63, 6.048, -11.447], [-1.763, 2.587, -10.219], [0.014, 4.828, -9.795], [-4.205, 4.413, -9.69], [-6.696, 3.036, -9.633], [-2.157, 1.625, -7.687], [-6.494, 1.489, -7.52], [-4.27, 0.026, -7.523], [-0.073, 0.028, -7.486], [-2.16, 3.054, -5.399], [-4.319, 4.581, -5.399], [-6.478, 3.054, -5.399], [0.0, 4.581, -5.399], [0.0, 0.0, -3.239], [-2.16, 1.527, -3.239], [-4.319, 0.0, -3.239], [-6.478, 1.527, -3.239], [-6.478, 3.054, -1.08], [0.0, 4.581, -1.08], [-2.16, 3.054, -1.08], [-4.319, 4.581, -1.08], [-4.319, 0.0, 1.08], [-6.478, 1.527, 1.08], [0.0, 0.0, 1.08], [-2.16, 1.527, 1.08], [-2.16, 3.054, 3.239], [-4.319, 4.581, 3.239], [-6.478, 3.054, 3.239], [0.0, 4.581, 3.239], [0.0, 0.0, 5.399], [-2.16, 1.527, 5.399], [-4.319, 0.0, 5.399], [-6.478, 1.527, 5.399], [-6.472, 3.052, 7.533], [-8.641, 4.579, 7.557], [-2.167, 3.048, 7.561], [-4.315, 4.587, 7.575], [-0.137, 0.032, 9.678], [-6.484, 1.458, 9.712], [-4.289, 6.03, 9.783], [-2.218, 1.669, 9.828], [-6.244, 3.596, 11.225], [-0.308, 4.395, 11.947], [-3.182, 4.766, 12.35], [-2.06, 1.714, 12.693], [-5.843, 0.089, 13.095], [-4.74, 2.708, 13.276], [-8.546, 0.171, 14.006], [-7.945, 2.929, 14.451], [-1.97, 2.652, 15.52], [-2.287, 5.586, 15.58], [-5.032, 5.8, 15.838], [-4.824, 2.606, 16.179], [-7.655, 5.425, 16.6], [-0.946, 2.488, 18.186], [-6.84, 3.424, 18.233], [-1.488, 5.52, 18.497], [-4.507, 5.324, 18.616], [-3.643, 2.286, 18.938], [-7.966, 5.222, 20.376], [-5.873, 2.204, 20.53], [-2.598, 3.814, 21.146], [-2.511, 0.767, 21.131], [-5.267, 5.352, 21.46], [-8.636, 2.284, 21.473], [-0.937, 5.307, 23.209], [-4.3, 2.279, 23.21], [-7.01, 0.745, 23.584], [-6.962, 3.794, 23.435], [-3.712, 5.39, 24.159], [-1.566, 2.239, 24.21]]}, "structure_relaxed_in_r2scan": {"lattice_angstrom": [[0.0, 6.108, 0.0], [-8.638, 0.0, 0.0], [0.313, 2.962, 40.315]], "species": ["Si", "Si", "Y", "Y", "As", "As", "Y", "Y", "In", "As", "In", "As", "As", "In", "As", "As", "In", "In", "In", "As", "In", "As", "In", "As", "In", "As", "In", "As", "In", "As", "In", "As", "In", "As", "In", "As", "In", "As", "In", "As", "In", "As", "In", "As", "In", "As", "In", "As", "In", "As", "In", "In", "In", "Y", "Y", "As", "As", "In", "As", "Y", "As", "Y", "Y", "Y", "As", "Si", "Y", "Si", "Y", "Y", "Y", "Y", "Si", "Si", "Si", "Si", "Y", "Y", "Y", "Y"], "cartesian_positions_angstrom": [[-6.289, 2.25, -14.535], [-8.275, 5.552, -14.511], [-5.214, 5.549, -14.187], [-0.678, 2.282, -14.215], [-2.901, 3.925, -13.932], [-7.288, 3.871, -13.007], [-4.523, 2.714, -12.064], [-1.735, 5.671, -12.108], [-7.456, 0.874, -11.595], [-4.613, 6.07, -11.44], [-1.853, 2.618, -10.172], [-0.087, 4.806, -9.831], [-4.266, 4.431, -9.66], [-6.717, 3.05, -9.712], [-2.159, 1.625, -7.645], [-6.509, 1.516, -7.542], [-4.286, 0.04, -7.538], [-0.071, 0.011, -7.53], [-2.16, 3.054, -5.399], [-4.319, 4.581, -5.399], [-6.478, 3.054, -5.399], [0.0, 4.581, -5.399], [0.0, 0.0, -3.239], [-2.16, 1.527, -3.239], [-4.319, 0.0, -3.239], [-6.478, 1.527, -3.239], [-6.478, 3.054, -1.08], [0.0, 4.581, -1.08], [-2.16, 3.054, -1.08], [-4.319, 4.581, -1.08], [-4.319, 0.0, 1.08], [-6.478, 1.527, 1.08], [0.0, 0.0, 1.08], [-2.16, 1.527, 1.08], [-2.16, 3.054, 3.239], [-4.319, 4.581, 3.239], [-6.478, 3.054, 3.239], [0.0, 4.581, 3.239], [0.0, 0.0, 5.399], [-2.16, 1.527, 5.399], [-4.319, 0.0, 5.399], [-6.478, 1.527, 5.399], [-6.456, 3.023, 7.572], [-8.621, 4.577, 7.55], [-2.164, 3.074, 7.56], [-4.32, 4.606, 7.595], [-0.154, 0.003, 9.713], [-6.48, 1.425, 9.74], [-4.221, 6.039, 9.856], [-2.171, 1.706, 9.805], [-6.247, 3.618, 11.188], [-0.359, 4.354, 11.956], [-3.19, 4.781, 12.424], [-2.112, 1.715, 12.691], [-5.876, 0.138, 12.984], [-4.76, 2.702, 13.234], [-8.538, 0.155, 14.01], [-8.02, 2.933, 14.428], [-2.038, 2.668, 15.56], [-2.28, 5.618, 15.565], [-5.047, 5.811, 15.834], [-4.885, 2.606, 16.143], [-7.669, 5.375, 16.568], [-0.918, 2.45, 18.26], [-6.835, 3.416, 18.226], [-1.5, 5.49, 18.525], [-4.494, 5.312, 18.608], [-3.648, 2.28, 18.919], [-7.979, 5.217, 20.401], [-5.88, 2.221, 20.535], [-2.614, 3.819, 21.099], [-2.518, 0.787, 21.144], [-5.245, 5.363, 21.466], [-8.644, 2.3, 21.45], [-0.907, 5.308, 23.15], [-4.32, 2.298, 23.19], [-6.986, 0.757, 23.577], [-6.917, 3.809, 23.412], [-3.661, 5.378, 24.19], [-1.572, 2.279, 24.182]]}}], "notes_on_the_results": {"notes": ["in cell 1 the two interfaces together are rich in the semiconductor's anions, as the search could choose among a face's endings and add atoms; a real contact with fewer to draw on could have another barrier", "at electron barriers under 0.11 eV the Fermi level is inside r²SCAN's own conduction band, whose electrons may hold the barrier up", "in its cell the two crystals have mixed, so the interface isn't abrupt: the barrier there is that of the mixed layer found, and not of the contact's own crystal and face, and the interface energy includes the heat of that reaction, as far as this thin cell and short search let it go", "the search could add or remove atoms at the chemical potentials given, as if from a reservoir, and the interface energy includes what that gained; had the two crystals been their only source, with pure elements left over, the same cells would give −0.39 J/m², or less if those elements reacted in turn"]}, "run_times": ["structure search with the learned potential PET-MAD (80 atoms): 661 s on 16 vCPUs (AMD EPYC).", "r²SCAN relaxation in our DFT code (80 atoms): 87 s on 16 vCPUs (AMD EPYC).", "r²SCAN single point in our DFT code (80 atoms): 161 s on 16 vCPUs (AMD EPYC)."]}